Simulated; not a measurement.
{"material": "amorphous Nb₀.₅Ti₀.₅O₁.₃₇N₀.₅₉ on GaN", "family": "amorphous insulators on GaN and silicon carbide", "design": {"channel": "GaN", "host": "Ti", "guest": "Nb", "share": 0.5, "nitrogen": 0.3}, "what": "one periodic stack of amorphous Nb₀.₅Ti₀.₅O₁.₃₇N₀.₅₉ and GaN(0001), with two interfaces", "formula": "Ga120Nb19Ti19H18N145O57", "method": "Quenched from the melt with the learned potential PET-MAD, and partly relaxed in r²SCAN with the channel's inner planes held. The barriers use this stack's line-up, HSE06 edges for the channel, and dielectric-dependent PBE0 edges for the vibrating glass. The channel is two mirrored halves, whose backs are capped with hydrogen and face each other across a gap.", "check_against_measurements": {"summary": "Barriers for holes were compared with 18 photoemission values from three groups, mostly of simple oxides on GaN. A change of insulator within one group's values was 0.63 eV off, against 1.03 eV for predicting no change, but among the metal oxides alone it was hardly better than predicting no change. Barriers for electrons failed the same check (1.6 eV off, no better than no change), and oxynitrides, the interface's own dipole and the other properties are unchecked.", "properties": {"barrier for holes": {"bar": "missed, with an error in a change of 0.63 eV, where 0.5 was allowed and predicting no change gives 1.03", "least_change_taken_as_resolved": "0.65 eV"}}, "failed": {"barrier for electrons": "an error in a change of 1.63 eV, against a bar of 0.50 and 1.60 for predicting no change"}}, "known_limit": "Against 12 measured cases on GaN and SiC, ten of this method's conduction edges were within about 0.8 eV, as often high as low. MgO's was about 3 eV too low, and that of an oxide of Al and Ti 1.5 eV too high. So a change in the barrier for electrons between insulators was no better than predicting none.", "caveats": ["By our own rule, a cell is partly crystallised if its cations' strongest Bragg peak is over half a perfect crystal's. Glassy ones have 0.15 to 0.4 of it, and some lie between.", "The hybrid's gaps of these glasses can miss those of real films by about 2 eV either way. Silica's is 9.9 eV against a measured 8.9 (Afanas'ev and Stesmans, 2000), and MgO's barriers on GaN are 2.3 eV for holes and 0.1 for electrons, against a measured 1.2 and 2.8 (Supardan and colleagues, 2019)."], "against_photoemission": "This very pair wasn't compared. In the check's TiO₂ on GaN, the insulator's conduction edge over the channel's valence edge is 0.53 eV above one group's measured value, and the barrier for holes is 0.34 eV above one group's measured value. Nitrogen moves the valence edge, and this design may miss by another amount.", "quench_ps": 13.8, "partly_crystallised": false, "strongest_bragg_peak_of_the_cations": 0.275, "barriers_ev": {"electrons": -0.047, "holes": -0.047}, "r2scan_gap_at_one_k_point_ev": 2.035, "largest_force_left_ev_angstrom": 0.097, "structure_from_learned_potential": {"lattice_angstrom": [[9.567, 5.524, 0.0], [-9.567, 5.524, 0.0], [0.0, 0.0, 46.548]], "sites_fractional": [["Ga", 0.0004, 0.5003, 0.603], ["Ga", 0.167, 0.831, 0.6033], ["Ga", 0.0004, 0.0031, 0.6024], ["Ga", 0.1661, 0.3326, 0.6033], ["Ga", 0.3316, 0.6636, 0.6024], ["Ga", 0.3314, 0.1651, 0.6052], ["Ga", 0.4955, 0.4956, 0.6007], ["Ga", 0.668, 0.8343, 0.603], ["Ga", 0.5002, 0.0001, 0.5956], ["Ga", 0.6631, 0.3339, 0.603], ["Ga", 0.8295, 0.6672, 0.604], ["Ga", 0.837, 0.1681, 0.5998], ["N", 0.1661, 0.667, 0.5885], ["N", 0.3318, 0.9992, 0.5892], ["N", 0.1689, 0.1668, 0.5889], ["N", 0.331, 0.4992, 0.5878], ["N", 0.4996, 0.8324, 0.589], ["N", 0.4957, 0.3282, 0.5882], ["N", 0.6631, 0.6658, 0.589], ["N", 0.8329, 0.9983, 0.5877], ["N", 0.6667, 0.1687, 0.5885], ["N", 0.8322, 0.5005, 0.5903], ["N", 0.0005, 0.8333, 0.5905], ["N", 0.0022, 0.3369, 0.5885], ["Ga", 0.1666, 0.6667, 0.547], ["Ga", 0.3312, 0.0003, 0.5465], ["Ga", 0.1674, 0.1672, 0.5473], ["Ga", 0.3326, 0.4994, 0.5466], ["Ga", 0.5, 0.8313, 0.5463], ["Ga", 0.4988, 0.3321, 0.5469], ["Ga", 0.6664, 0.6664, 0.5471], ["Ga", 0.8336, 0.9992, 0.5464], ["Ga", 0.668, 0.1687, 0.546], ["Ga", 0.8335, 0.5005, 0.5476], ["Ga", 0.9999, 0.8333, 0.5477], ["Ga", 0.0017, 0.3349, 0.5467], ["N", 0.0, 0.5, 0.5332], ["N", 0.1667, 0.8333, 0.5332], ["N", 0.0, 0.0, 0.5332], ["N", 0.1667, 0.3333, 0.5332], ["N", 0.3333, 0.6667, 0.5332], ["N", 0.3333, 0.1667, 0.5332], ["N", 0.5, 0.5, 0.5332], ["N", 0.6667, 0.8333, 0.5332], ["N", 0.5, 0.0, 0.5332], ["N", 0.6667, 0.3333, 0.5332], ["N", 0.8333, 0.6667, 0.5332], ["N", 0.8333, 0.1667, 0.5332], ["Ga", 0.0, 0.5, 0.4912], ["Ga", 0.1667, 0.8333, 0.4912], ["Ga", 0.0, 0.0, 0.4912], ["Ga", 0.1667, 0.3333, 0.4912], ["Ga", 0.3333, 0.6667, 0.4912], ["Ga", 0.3333, 0.1667, 0.4912], ["Ga", 0.5, 0.5, 0.4912], ["Ga", 0.6667, 0.8333, 0.4912], ["Ga", 0.5, 0.0, 0.4912], ["Ga", 0.6667, 0.3333, 0.4912], ["Ga", 0.8333, 0.6667, 0.4912], ["Ga", 0.8333, 0.1667, 0.4912], ["N", 0.1667, 0.6667, 0.4774], ["N", 0.3333, 1.0, 0.4774], ["N", 0.1667, 0.1667, 0.4774], ["N", 0.3333, 0.5, 0.4774], ["N", 0.5, 0.8333, 0.4774], ["N", 0.5, 0.3333, 0.4774], ["N", 0.6667, 0.6667, 0.4774], ["N", 0.8333, 1.0, 0.4774], ["N", 0.6667, 0.1667, 0.4774], ["N", 0.8333, 0.5, 0.4774], ["N", 0.0, 0.8333, 0.4774], ["N", 1.0, 0.3333, 0.4774], ["Ga", 0.1667, 0.6667, 0.4354], ["Ga", 0.3333, 1.0, 0.4354], ["Ga", 0.1667, 0.1667, 0.4354], ["Ga", 0.3333, 0.5, 0.4354], ["Ga", 0.5, 0.8333, 0.4354], ["Ga", 0.5, 0.3333, 0.4354], ["Ga", 0.6667, 0.6667, 0.4354], ["Ga", 0.8333, 1.0, 0.4354], ["Ga", 0.6667, 0.1667, 0.4354], ["Ga", 0.8333, 0.5, 0.4354], ["Ga", 0.0, 0.8333, 0.4354], ["Ga", 1.0, 0.3333, 0.4354], ["N", 0.0, 0.5, 0.4216], ["N", 0.1667, 0.8333, 0.4216], ["N", 0.0, 0.0, 0.4216], ["N", 0.1667, 0.3333, 0.4216], ["N", 0.3333, 0.6667, 0.4216], ["N", 0.3333, 0.1667, 0.4216], ["N", 0.5, 0.5, 0.4216], ["N", 0.6667, 0.8333, 0.4216], ["N", 0.5, 0.0, 0.4216], ["N", 0.6667, 0.3333, 0.4216], ["N", 0.8333, 0.6667, 0.4216], ["N", 0.8333, 0.1667, 0.4216], ["Ga", 0.0, 0.5, 0.3796], ["Ga", 0.1667, 0.8333, 0.3796], ["Ga", 0.0, 0.0, 0.3796], ["Ga", 0.1667, 0.3333, 0.3796], ["Ga", 0.3333, 0.6667, 0.3796], ["Ga", 0.3333, 0.1667, 0.3796], ["Ga", 0.5, 0.5, 0.3796], ["Ga", 0.6667, 0.8333, 0.3796], ["Ga", 0.5, 0.0, 0.3796], ["Ga", 0.6667, 0.3333, 0.3796], ["Ga", 0.8333, 0.6667, 0.3796], ["Ga", 0.8333, 0.1667, 0.3796], ["N", 0.1667, 0.6667, 0.3658], ["N", 0.3333, 1.0, 0.3658], ["N", 0.1667, 0.1667, 0.3658], ["N", 0.3333, 0.5, 0.3658], ["N", 0.5, 0.8333, 0.3658], ["N", 0.5, 0.3333, 0.3658], ["N", 0.6667, 0.6667, 0.3658], ["N", 0.8333, 1.0, 0.3658], ["N", 0.6667, 0.1667, 0.3658], ["N", 0.8333, 0.5, 0.3658], ["N", 0.0, 0.8333, 0.3658], ["N", 1.0, 0.3333, 0.3658], ["H", 0.3333, 1.0, 0.3439], ["H", 0.1667, 0.1667, 0.3439], ["H", 0.3333, 0.5, 0.3439], ["H", 0.5, 0.8333, 0.3439], ["H", 0.6667, 0.6667, 0.3439], ["H", 0.6667, 0.1667, 0.3439], ["H", 0.8333, 0.5, 0.3439], ["H", 0.0, 0.8333, 0.3439], ["H", 1.0, 0.3333, 0.3439], ["Ga", 0.9939, 0.497, 0.0002], ["Ga", 0.1606, 0.8296, 0.0007], ["Ga", 0.994, 0.9969, 1.0], ["Ga", 0.1602, 0.3302, 0.0004], ["Ga", 0.3262, 0.6625, 0.9989], ["Ga", 0.3252, 0.1626, 0.0026], ["Ga", 0.4953, 0.4999, 0.0023], ["Ga", 0.6584, 0.8308, 0.9984], ["Ga", 0.4922, 0.9934, 0.001], ["Ga", 0.6621, 0.3329, 0.9992], ["Ga", 0.8283, 0.6681, 1.0], ["Ga", 0.8289, 0.1624, 0.9994], ["N", 0.1621, 0.6646, 0.0137], ["N", 0.3272, 0.9962, 0.0143], ["N", 0.1592, 0.1641, 0.0148], ["N", 0.3261, 0.4977, 0.0143], ["N", 0.4934, 0.8272, 0.0143], ["N", 0.4947, 0.3303, 0.0137], ["N", 0.6623, 0.6665, 0.0139], ["N", 0.8263, 0.9954, 0.0138], ["N", 0.6613, 0.1642, 0.0122], ["N", 0.8277, 0.4996, 0.0134], ["N", 0.9964, 0.8323, 0.0144], ["N", 0.9935, 0.3309, 0.0139], ["Ga", 0.1667, 0.6665, 0.0556], ["Ga", 0.3325, 0.999, 0.0561], ["Ga", 0.1651, 0.1663, 0.0562], ["Ga", 0.332, 0.5001, 0.0559], ["Ga", 0.4996, 0.8319, 0.0557], ["Ga", 0.4999, 0.333, 0.0559], ["Ga", 0.6669, 0.6676, 0.0557], ["Ga", 0.8323, 0.9992, 0.0554], ["Ga", 0.6665, 0.1665, 0.0551], ["Ga", 0.8329, 0.5003, 0.0554], ["Ga", 0.9997, 0.8335, 0.0559], ["Ga", 0.9992, 0.3329, 0.0557], ["N", 0.0, 0.5, 0.0695], ["N", 0.1667, 0.8333, 0.0695], ["N", 0.0, 0.0, 0.0695], ["N", 0.1667, 0.3333, 0.0695], ["N", 0.3333, 0.6667, 0.0695], ["N", 0.3333, 0.1667, 0.0695], ["N", 0.5, 0.5, 0.0695], ["N", 0.6667, 0.8333, 0.0695], ["N", 0.5, 0.0, 0.0695], ["N", 0.6667, 0.3333, 0.0695], ["N", 0.8333, 0.6667, 0.0695], ["N", 0.8333, 0.1667, 0.0695], ["Ga", 0.0, 0.5, 0.1116], ["Ga", 0.1667, 0.8333, 0.1116], ["Ga", 0.0, 0.0, 0.1116], ["Ga", 0.1667, 0.3333, 0.1116], ["Ga", 0.3333, 0.6667, 0.1116], ["Ga", 0.3333, 0.1667, 0.1116], ["Ga", 0.5, 0.5, 0.1116], ["Ga", 0.6667, 0.8333, 0.1116], ["Ga", 0.5, 0.0, 0.1116], ["Ga", 0.6667, 0.3333, 0.1116], ["Ga", 0.8333, 0.6667, 0.1116], ["Ga", 0.8333, 0.1667, 0.1116], ["N", 0.1667, 0.6667, 0.1253], ["N", 0.3333, 1.0, 0.1253], ["N", 0.1667, 0.1667, 0.1253], ["N", 0.3333, 0.5, 0.1253], ["N", 0.5, 0.8333, 0.1253], ["N", 0.5, 0.3333, 0.1253], ["N", 0.6667, 0.6667, 0.1253], ["N", 0.8333, 1.0, 0.1253], ["N", 0.6667, 0.1667, 0.1253], ["N", 0.8333, 0.5, 0.1253], ["N", 0.0, 0.8333, 0.1253], ["N", 1.0, 0.3333, 0.1253], ["Ga", 0.1667, 0.6667, 0.1674], ["Ga", 0.3333, 1.0, 0.1674], ["Ga", 0.1667, 0.1667, 0.1674], ["Ga", 0.3333, 0.5, 0.1674], ["Ga", 0.5, 0.8333, 0.1674], ["Ga", 0.5, 0.3333, 0.1674], ["Ga", 0.6667, 0.6667, 0.1674], ["Ga", 0.8333, 1.0, 0.1674], ["Ga", 0.6667, 0.1667, 0.1674], ["Ga", 0.8333, 0.5, 0.1674], ["Ga", 0.0, 0.8333, 0.1674], ["Ga", 1.0, 0.3333, 0.1674], ["N", 0.0, 0.5, 0.1811], ["N", 0.1667, 0.8333, 0.1811], ["N", 0.0, 0.0, 0.1811], ["N", 0.1667, 0.3333, 0.1811], ["N", 0.3333, 0.6667, 0.1811], ["N", 0.3333, 0.1667, 0.1811], ["N", 0.5, 0.5, 0.1811], ["N", 0.6667, 0.8333, 0.1811], ["N", 0.5, 0.0, 0.1811], ["N", 0.6667, 0.3333, 0.1811], ["N", 0.8333, 0.6667, 0.1811], ["N", 0.8333, 0.1667, 0.1811], ["Ga", 0.0, 0.5, 0.2232], ["Ga", 0.1667, 0.8333, 0.2232], ["Ga", 0.0, 0.0, 0.2232], ["Ga", 0.1667, 0.3333, 0.2232], ["Ga", 0.3333, 0.6667, 0.2232], ["Ga", 0.3333, 0.1667, 0.2232], ["Ga", 0.5, 0.5, 0.2232], ["Ga", 0.6667, 0.8333, 0.2232], ["Ga", 0.5, 0.0, 0.2232], ["Ga", 0.6667, 0.3333, 0.2232], ["Ga", 0.8333, 0.6667, 0.2232], ["Ga", 0.8333, 0.1667, 0.2232], ["N", 0.1667, 0.6667, 0.2369], ["N", 0.3333, 1.0, 0.2369], ["N", 0.1667, 0.1667, 0.2369], ["N", 0.3333, 0.5, 0.2369], ["N", 0.5, 0.8333, 0.2369], ["N", 0.5, 0.3333, 0.2369], ["N", 0.6667, 0.6667, 0.2369], ["N", 0.8333, 1.0, 0.2369], ["N", 0.6667, 0.1667, 0.2369], ["N", 0.8333, 0.5, 0.2369], ["N", 0.0, 0.8333, 0.2369], ["N", 1.0, 0.3333, 0.2369], ["H", 0.3333, 1.0, 0.2588], ["H", 0.1667, 0.1667, 0.2588], ["H", 0.3333, 0.5, 0.2588], ["H", 0.5, 0.8333, 0.2588], ["H", 0.6667, 0.6667, 0.2588], ["H", 0.6667, 0.1667, 0.2588], ["H", 0.8333, 0.5, 0.2588], ["H", 0.0, 0.8333, 0.2588], ["H", 1.0, 0.3333, 0.2588], ["Nb", 0.6969, 0.5316, 0.7758], ["Ti", 0.9789, 0.6478, 0.9391], ["O", 0.2934, 0.4923, 0.9146], ["N", 0.5684, 0.5601, 0.6911], ["O", 0.7497, 0.9852, 0.7492], ["N", 0.9887, 0.9931, 0.9587], ["O", 0.287, 0.1298, 0.9633], ["N", 0.7873, 0.8837, 0.6946], ["O", 0.8116, 0.5471, 0.914], ["O", 0.3638, 0.0767, 0.808], ["N", 0.8957, 0.8564, 0.8574], ["Ti", 0.9936, 0.1542, 0.9414], ["O", 0.133, 0.02, 0.6898], ["Ti", 0.6847, 0.4069, 0.8442], ["N", 0.8553, 0.532, 0.7585], ["N", 0.6435, 0.8263, 0.957], ["Ti", 0.4844, 0.9626, 0.88], ["O", 0.3834, 0.9998, 0.6986], ["O", 0.9624, 0.1426, 0.6887], ["O", 0.1315, 0.8234, 0.9595], ["O", 0.1131, 0.1126, 0.7868], ["N", 0.0965, 0.6248, 0.9104], ["Nb", 0.0684, 0.261, 0.7801], ["O", 0.7599, 0.2301, 0.7356], ["O", 0.2963, 0.0203, 0.9096], ["Ti", 0.0005, 0.6706, 0.7238], ["O", 0.6606, 0.3487, 0.9598], ["Nb", 0.1149, 0.4825, 0.9307], ["Ti", 0.1155, 0.9644, 0.7712], ["N", 0.8689, 0.0162, 0.9097], ["O", 0.0972, 0.762, 0.8539], ["Ti", 0.2488, 0.9813, 0.6714], ["Ti", 0.6757, 0.0797, 0.7708], ["O", 0.6532, 0.0033, 0.8077], ["O", 0.3203, 0.3311, 0.6881], ["Ti", 0.4656, 0.1639, 0.7745], ["O", 0.8189, 0.5882, 0.8543], ["O", 0.5975, 0.9986, 0.9166], ["Nb", 0.1672, 0.9917, 0.9383], ["Ti", 0.2054, 0.6928, 0.875], ["N", 0.6514, 0.067, 0.6844], ["N", 0.1824, 0.0548, 0.8601], ["O", 0.6298, 0.3302, 0.6416], ["O", 0.0031, 0.0335, 0.6413], ["O", 0.5615, 0.3526, 0.8723], ["O", 0.4518, 0.9429, 0.963], ["Nb", 0.3618, 0.2032, 0.8846], ["O", 0.6246, 0.593, 0.748], ["O", 0.3026, 0.3318, 0.8686], ["N", 0.5405, 0.2924, 0.7008], ["O", 0.3181, 0.6588, 0.9584], ["Ti", 0.6502, 0.3704, 0.9229], ["N", 0.1745, 0.3312, 0.6438], ["Nb", 0.2269, 0.5473, 0.7341], ["O", 0.9662, 0.9151, 0.7461], ["Ti", 0.1176, 0.1631, 0.6673], ["Ti", 0.3026, 0.8861, 0.7334], ["O", 0.8066, 0.6858, 0.6424], ["N", 0.1004, 0.4492, 0.7672], ["O", 0.0317, 0.1978, 0.7411], ["Ti", 0.8407, 0.7033, 0.8898], ["O", 0.8347, 0.17, 0.6385], ["O", 0.8674, 0.6721, 0.7015], ["O", 0.9869, 0.3068, 0.9131], ["Ti", 0.9348, 0.7537, 0.8309], ["O", 0.194, 0.8291, 0.6436], ["O", 0.1642, 0.7699, 0.6977], ["N", 0.9665, 0.1736, 0.8546], ["O", 0.6416, 0.2175, 0.7869], ["N", 0.3288, 0.1439, 0.6467], ["N", 0.6735, 0.0436, 0.8655], ["N", 0.159, 0.3242, 0.9592], ["O", 0.4362, 0.0939, 0.8646], ["O", 0.1167, 0.7954, 0.7512], ["O", 0.6743, 0.8604, 0.6421], ["O", 0.4674, 0.4634, 0.6399], ["Nb", 0.3375, 0.385, 0.9382], ["O", 0.8118, 0.6903, 0.8003], ["Nb", 0.8955, 0.011, 0.7261], ["O", 0.2313, 0.5381, 0.6907], ["O", 0.3531, 0.8511, 0.8509], ["Nb", 0.9995, 0.0352, 0.8758], ["Nb", 0.1776, 0.6474, 0.6636], ["O", 0.2844, 0.0488, 0.7531], ["Ti", 0.7998, 0.8354, 0.9401], ["N", 0.0184, 0.5092, 0.7198], ["Nb", 0.1644, 0.3598, 0.8515], ["Nb", 0.2547, 0.9588, 0.8384], ["Ti", 0.3225, 0.4714, 0.6624], ["Nb", 0.4812, 0.4286, 0.7209], ["O", 0.8528, 0.1576, 0.9601], ["N", 0.322, 0.6487, 0.6427], ["N", 0.5031, 0.0354, 0.7487], ["Ti", 0.4879, 0.3193, 0.6619], ["O", 0.7098, 0.7209, 0.9065], ["O", 0.3785, 0.7932, 0.9014], ["N", 0.8854, 0.2087, 0.7906], ["O", 0.0978, 0.8766, 0.8081], ["O", 0.4759, 0.4982, 0.9627], ["O", 0.839, 0.6976, 0.9603], ["Nb", 0.9149, 0.4008, 0.7512], ["Nb", 0.7764, 0.0273, 0.6652], ["O", 0.9884, 0.8275, 0.9128], ["O", 0.0211, 0.5314, 0.6429], ["Nb", 0.5843, 0.1462, 0.7107], ["O", 0.5179, 0.3401, 0.7585], ["N", 0.3271, 0.7348, 0.741], ["Ti", 0.4701, 0.8227, 0.9416], ["N", 0.4434, 0.3052, 0.9198], ["O", 0.3388, 0.4576, 0.7382], ["N", 0.0021, 0.514, 0.9596], ["O", 0.198, 0.3626, 0.813], ["O", 0.6119, 0.4277, 0.8118], ["Nb", 0.749, 0.7085, 0.6788], ["O", 0.7786, 0.3053, 0.8396], ["Nb", 0.7938, 0.1505, 0.8304], ["O", 0.7157, 0.266, 0.9071], ["O", 0.1477, 0.1407, 0.9112], ["N", 0.174, 0.5274, 0.8601], ["Nb", 0.7707, 0.1258, 0.9009]]}, "structure_after_r2scan": {"lattice_angstrom": [[9.567, 5.524, 0.0], [-9.567, 5.524, 0.0], [0.0, 0.0, 46.548]], "sites_fractional": [["Ga", 0.0048, 0.5031, 0.6036], ["Ga", 0.1721, 0.8332, 0.6044], ["Ga", 0.0053, 0.0047, 0.6026], ["Ga", 0.1697, 0.3337, 0.6028], ["Ga", 0.3357, 0.6653, 0.6025], ["Ga", 0.3357, 0.1666, 0.6058], ["Ga", 0.5005, 0.4982, 0.601], ["Ga", 0.673, 0.838, 0.6033], ["Ga", 0.5037, 0.0014, 0.5962], ["Ga", 0.6674, 0.3361, 0.6031], ["Ga", 0.835, 0.6698, 0.604], ["Ga", 0.8413, 0.1697, 0.601], ["N", 0.1701, 0.6694, 0.5888], ["N", 0.3355, 0.0008, 0.5894], ["N", 0.1732, 0.1683, 0.5887], ["N", 0.3355, 0.5009, 0.5878], ["N", 0.5038, 0.8342, 0.5889], ["N", 0.4995, 0.3302, 0.5885], ["N", 0.6685, 0.6689, 0.5894], ["N", 0.8381, 0.0013, 0.5879], ["N", 0.6711, 0.17, 0.5891], ["N", 0.8365, 0.5027, 0.5903], ["N", 0.0056, 0.835, 0.5905], ["N", 0.0054, 0.3391, 0.5887], ["Ga", 0.1668, 0.6671, 0.5473], ["Ga", 0.3314, 0.0004, 0.5469], ["Ga", 0.168, 0.1673, 0.5473], ["Ga", 0.3331, 0.4996, 0.5467], ["Ga", 0.5004, 0.8315, 0.5465], ["Ga", 0.4989, 0.3321, 0.5471], ["Ga", 0.6671, 0.667, 0.5474], ["Ga", 0.8343, 0.9998, 0.5467], ["Ga", 0.6687, 0.1689, 0.5464], ["Ga", 0.8342, 0.5009, 0.5478], ["Ga", 0.0008, 0.8336, 0.5479], ["Ga", 0.0019, 0.3352, 0.547], ["N", 0.0, 0.5, 0.5332], ["N", 0.1667, 0.8333, 0.5332], ["N", 0.0, 0.0, 0.5332], ["N", 0.1667, 0.3333, 0.5332], ["N", 0.3333, 0.6667, 0.5332], ["N", 0.3333, 0.1667, 0.5332], ["N", 0.5, 0.5, 0.5332], ["N", 0.6667, 0.8333, 0.5332], ["N", 0.5, 0.0, 0.5332], ["N", 0.6667, 0.3333, 0.5332], ["N", 0.8333, 0.6667, 0.5332], ["N", 0.8333, 0.1667, 0.5332], ["Ga", 0.0, 0.5, 0.4912], ["Ga", 0.1667, 0.8333, 0.4912], ["Ga", 0.0, 0.0, 0.4912], ["Ga", 0.1667, 0.3333, 0.4912], ["Ga", 0.3333, 0.6667, 0.4912], ["Ga", 0.3333, 0.1667, 0.4912], ["Ga", 0.5, 0.5, 0.4912], ["Ga", 0.6667, 0.8333, 0.4912], ["Ga", 0.5, 0.0, 0.4912], ["Ga", 0.6667, 0.3333, 0.4912], ["Ga", 0.8333, 0.6667, 0.4912], ["Ga", 0.8333, 0.1667, 0.4912], ["N", 0.1667, 0.6667, 0.4774], ["N", 0.3333, 1.0, 0.4774], ["N", 0.1667, 0.1667, 0.4774], ["N", 0.3333, 0.5, 0.4774], ["N", 0.5, 0.8333, 0.4774], ["N", 0.5, 0.3333, 0.4774], ["N", 0.6667, 0.6667, 0.4774], ["N", 0.8333, 1.0, 0.4774], ["N", 0.6667, 0.1667, 0.4774], ["N", 0.8333, 0.5, 0.4774], ["N", 0.0, 0.8333, 0.4774], ["N", 1.0, 0.3333, 0.4774], ["Ga", 0.1667, 0.6667, 0.4354], ["Ga", 0.3333, 1.0, 0.4354], ["Ga", 0.1667, 0.1667, 0.4354], ["Ga", 0.3333, 0.5, 0.4354], ["Ga", 0.5, 0.8333, 0.4354], ["Ga", 0.5, 0.3333, 0.4354], ["Ga", 0.6667, 0.6667, 0.4354], ["Ga", 0.8333, 1.0, 0.4354], ["Ga", 0.6667, 0.1667, 0.4354], ["Ga", 0.8333, 0.5, 0.4354], ["Ga", 0.0, 0.8333, 0.4354], ["Ga", 1.0, 0.3333, 0.4354], ["N", 0.0, 0.5, 0.4216], ["N", 0.1667, 0.8333, 0.4216], ["N", 0.0, 0.0, 0.4216], ["N", 0.1667, 0.3333, 0.4216], ["N", 0.3333, 0.6667, 0.4216], ["N", 0.3333, 0.1667, 0.4216], ["N", 0.5, 0.5, 0.4216], ["N", 0.6667, 0.8333, 0.4216], ["N", 0.5, 0.0, 0.4216], ["N", 0.6667, 0.3333, 0.4216], ["N", 0.8333, 0.6667, 0.4216], ["N", 0.8333, 0.1667, 0.4216], ["Ga", 0.0, 0.5, 0.3796], ["Ga", 0.1667, 0.8333, 0.3796], ["Ga", 0.0, 0.0, 0.3796], ["Ga", 0.1667, 0.3333, 0.3796], ["Ga", 0.3333, 0.6667, 0.3796], ["Ga", 0.3333, 0.1667, 0.3796], ["Ga", 0.5, 0.5, 0.3796], ["Ga", 0.6667, 0.8333, 0.3796], ["Ga", 0.5, 0.0, 0.3796], ["Ga", 0.6667, 0.3333, 0.3796], ["Ga", 0.8333, 0.6667, 0.3796], ["Ga", 0.8333, 0.1667, 0.3796], ["N", 0.1667, 0.6667, 0.3658], ["N", 0.3333, 1.0, 0.3658], ["N", 0.1667, 0.1667, 0.3658], ["N", 0.3333, 0.5, 0.3658], ["N", 0.5, 0.8333, 0.3658], ["N", 0.5, 0.3333, 0.3658], ["N", 0.6667, 0.6667, 0.3658], ["N", 0.8333, 1.0, 0.3658], ["N", 0.6667, 0.1667, 0.3658], ["N", 0.8333, 0.5, 0.3658], ["N", 0.0, 0.8333, 0.3658], ["N", 1.0, 0.3333, 0.3658], ["H", 0.3333, 1.0, 0.3439], ["H", 0.1667, 0.1667, 0.3439], ["H", 0.3333, 0.5, 0.3439], ["H", 0.5, 0.8333, 0.3439], ["H", 0.6667, 0.6667, 0.3439], ["H", 0.6667, 0.1667, 0.3439], ["H", 0.8333, 0.5, 0.3439], ["H", 0.0, 0.8333, 0.3439], ["H", 1.0, 0.3333, 0.3439], ["Ga", 0.9974, 0.498, 0.9997], ["Ga", 0.1627, 0.8304, 0.001], ["Ga", 0.9965, 0.9982, 0.0002], ["Ga", 0.1618, 0.3316, 0.0001], ["Ga", 0.3305, 0.6649, 0.9985], ["Ga", 0.3278, 0.1654, 0.0022], ["Ga", 0.4962, 0.4991, 0.0022], ["Ga", 0.662, 0.8319, 0.9984], ["Ga", 0.4959, 0.9952, 0.0001], ["Ga", 0.6654, 0.334, 0.0002], ["Ga", 0.8309, 0.6688, 0.9998], ["Ga", 0.8311, 0.1634, 0.9993], ["N", 0.1657, 0.6661, 0.0135], ["N", 0.3304, 0.9983, 0.0136], ["N", 0.1618, 0.1658, 0.0148], ["N", 0.3284, 0.4993, 0.014], ["N", 0.4965, 0.8295, 0.014], ["N", 0.4974, 0.3309, 0.0141], ["N", 0.6638, 0.6661, 0.0136], ["N", 0.8287, 0.9965, 0.0139], ["N", 0.6638, 0.1647, 0.0125], ["N", 0.832, 0.5017, 0.0134], ["N", 0.9985, 0.8329, 0.0145], ["N", 0.9952, 0.3317, 0.0139], ["Ga", 0.1671, 0.6665, 0.0555], ["Ga", 0.3331, 0.9994, 0.0558], ["Ga", 0.1653, 0.1666, 0.0561], ["Ga", 0.332, 0.5002, 0.0557], ["Ga", 0.4998, 0.8322, 0.0555], ["Ga", 0.5, 0.333, 0.0561], ["Ga", 0.6669, 0.6676, 0.0556], ["Ga", 0.8325, 0.9993, 0.0554], ["Ga", 0.6667, 0.1662, 0.0552], ["Ga", 0.8337, 0.5009, 0.0554], ["Ga", 0.9997, 0.8335, 0.0559], ["Ga", 0.9994, 0.3331, 0.0556], ["N", 0.0, 0.5, 0.0695], ["N", 0.1667, 0.8333, 0.0695], ["N", 0.0, 0.0, 0.0695], ["N", 0.1667, 0.3333, 0.0695], ["N", 0.3333, 0.6667, 0.0695], ["N", 0.3333, 0.1667, 0.0695], ["N", 0.5, 0.5, 0.0695], ["N", 0.6667, 0.8333, 0.0695], ["N", 0.5, 0.0, 0.0695], ["N", 0.6667, 0.3333, 0.0695], ["N", 0.8333, 0.6667, 0.0695], ["N", 0.8333, 0.1667, 0.0695], ["Ga", 0.0, 0.5, 0.1116], ["Ga", 0.1667, 0.8333, 0.1116], ["Ga", 0.0, 0.0, 0.1116], ["Ga", 0.1667, 0.3333, 0.1116], ["Ga", 0.3333, 0.6667, 0.1116], ["Ga", 0.3333, 0.1667, 0.1116], ["Ga", 0.5, 0.5, 0.1116], ["Ga", 0.6667, 0.8333, 0.1116], ["Ga", 0.5, 0.0, 0.1116], ["Ga", 0.6667, 0.3333, 0.1116], ["Ga", 0.8333, 0.6667, 0.1116], ["Ga", 0.8333, 0.1667, 0.1116], ["N", 0.1667, 0.6667, 0.1253], ["N", 0.3333, 1.0, 0.1253], ["N", 0.1667, 0.1667, 0.1253], ["N", 0.3333, 0.5, 0.1253], ["N", 0.5, 0.8333, 0.1253], ["N", 0.5, 0.3333, 0.1253], ["N", 0.6667, 0.6667, 0.1253], ["N", 0.8333, 1.0, 0.1253], ["N", 0.6667, 0.1667, 0.1253], ["N", 0.8333, 0.5, 0.1253], ["N", 0.0, 0.8333, 0.1253], ["N", 1.0, 0.3333, 0.1253], ["Ga", 0.1667, 0.6667, 0.1674], ["Ga", 0.3333, 1.0, 0.1674], ["Ga", 0.1667, 0.1667, 0.1674], ["Ga", 0.3333, 0.5, 0.1674], ["Ga", 0.5, 0.8333, 0.1674], ["Ga", 0.5, 0.3333, 0.1674], ["Ga", 0.6667, 0.6667, 0.1674], ["Ga", 0.8333, 1.0, 0.1674], ["Ga", 0.6667, 0.1667, 0.1674], ["Ga", 0.8333, 0.5, 0.1674], ["Ga", 0.0, 0.8333, 0.1674], ["Ga", 1.0, 0.3333, 0.1674], ["N", 0.0, 0.5, 0.1811], ["N", 0.1667, 0.8333, 0.1811], ["N", 0.0, 0.0, 0.1811], ["N", 0.1667, 0.3333, 0.1811], ["N", 0.3333, 0.6667, 0.1811], ["N", 0.3333, 0.1667, 0.1811], ["N", 0.5, 0.5, 0.1811], ["N", 0.6667, 0.8333, 0.1811], ["N", 0.5, 0.0, 0.1811], ["N", 0.6667, 0.3333, 0.1811], ["N", 0.8333, 0.6667, 0.1811], ["N", 0.8333, 0.1667, 0.1811], ["Ga", 0.0, 0.5, 0.2232], ["Ga", 0.1667, 0.8333, 0.2232], ["Ga", 0.0, 0.0, 0.2232], ["Ga", 0.1667, 0.3333, 0.2232], ["Ga", 0.3333, 0.6667, 0.2232], ["Ga", 0.3333, 0.1667, 0.2232], ["Ga", 0.5, 0.5, 0.2232], ["Ga", 0.6667, 0.8333, 0.2232], ["Ga", 0.5, 0.0, 0.2232], ["Ga", 0.6667, 0.3333, 0.2232], ["Ga", 0.8333, 0.6667, 0.2232], ["Ga", 0.8333, 0.1667, 0.2232], ["N", 0.1667, 0.6667, 0.2369], ["N", 0.3333, 1.0, 0.2369], ["N", 0.1667, 0.1667, 0.2369], ["N", 0.3333, 0.5, 0.2369], ["N", 0.5, 0.8333, 0.2369], ["N", 0.5, 0.3333, 0.2369], ["N", 0.6667, 0.6667, 0.2369], ["N", 0.8333, 1.0, 0.2369], ["N", 0.6667, 0.1667, 0.2369], ["N", 0.8333, 0.5, 0.2369], ["N", 0.0, 0.8333, 0.2369], ["N", 1.0, 0.3333, 0.2369], ["H", 0.3333, 1.0, 0.2588], ["H", 0.1667, 0.1667, 0.2588], ["H", 0.3333, 0.5, 0.2588], ["H", 0.5, 0.8333, 0.2588], ["H", 0.6667, 0.6667, 0.2588], ["H", 0.6667, 0.1667, 0.2588], ["H", 0.8333, 0.5, 0.2588], ["H", 0.0, 0.8333, 0.2588], ["H", 1.0, 0.3333, 0.2588], ["Nb", 0.733, 0.5327, 0.7774], ["Ti", 0.9993, 0.649, 0.9385], ["O", 0.3009, 0.479, 0.9155], ["N", 0.5964, 0.5498, 0.691], ["O", 0.799, 1.0, 0.7457], ["N", 0.9939, 0.9952, 0.959], ["O", 0.2945, 0.1512, 0.9624], ["N", 0.8218, 0.8803, 0.6936], ["O", 0.8272, 0.551, 0.9142], ["O", 0.3763, 0.0623, 0.8081], ["N", 0.9111, 0.8584, 0.8581], ["Ti", 0.9954, 0.1539, 0.9416], ["O", 0.1507, 0.022, 0.6915], ["Ti", 0.7246, 0.4043, 0.8448], ["N", 0.8965, 0.5375, 0.7631], ["N", 0.6524, 0.8267, 0.957], ["Ti", 0.5045, 0.9438, 0.875], ["O", 0.409, 0.0017, 0.699], ["O", 0.99, 0.1446, 0.6888], ["O", 0.1424, 0.8293, 0.9599], ["O", 0.1466, 0.1159, 0.7882], ["N", 0.1124, 0.6269, 0.9108], ["Nb", 0.1057, 0.2647, 0.7792], ["O", 0.7819, 0.242, 0.7385], ["O", 0.306, 0.0312, 0.9115], ["Ti", 0.0353, 0.6712, 0.7272], ["O", 0.6736, 0.3517, 0.961], ["Nb", 0.1274, 0.4758, 0.9297], ["Ti", 0.1559, 0.9705, 0.7724], ["N", 0.8851, 0.0249, 0.9082], ["O", 0.1136, 0.7605, 0.855], ["Ti", 0.2695, 0.9861, 0.6731], ["Ti", 0.7146, 0.0736, 0.77], ["O", 0.7222, 0.9922, 0.8047], ["O", 0.3323, 0.3318, 0.686], ["Ti", 0.4997, 0.1545, 0.7765], ["O", 0.8365, 0.5908, 0.8554], ["O", 0.611, 0.9883, 0.9123], ["Nb", 0.1734, 0.9962, 0.9387], ["Ti", 0.2205, 0.6855, 0.8747], ["N", 0.6818, 0.0737, 0.6872], ["N", 0.2028, 0.0552, 0.8608], ["O", 0.6384, 0.3332, 0.6416], ["O", 0.0191, 0.0342, 0.6414], ["O", 0.5795, 0.3292, 0.8687], ["O", 0.4743, 0.9555, 0.9614], ["Nb", 0.3893, 0.2049, 0.8838], ["O", 0.6588, 0.5864, 0.7477], ["O", 0.3298, 0.3339, 0.8687], ["N", 0.5528, 0.2885, 0.7006], ["O", 0.3346, 0.6683, 0.9581], ["Ti", 0.6698, 0.3731, 0.9242], ["N", 0.1849, 0.3313, 0.6429], ["Nb", 0.2608, 0.5481, 0.7335], ["O", 0.0095, 0.9168, 0.7463], ["Ti", 0.1458, 0.1675, 0.6661], ["Ti", 0.3368, 0.8849, 0.7339], ["O", 0.8253, 0.6878, 0.643], ["N", 0.1451, 0.4562, 0.7672], ["O", 0.0784, 0.2017, 0.7407], ["Ti", 0.855, 0.7084, 0.8902], ["O", 0.8552, 0.1736, 0.6395], ["O", 0.8971, 0.6614, 0.7036], ["O", 0.9941, 0.3071, 0.912], ["Ti", 0.9505, 0.7552, 0.8317], ["O", 0.2069, 0.8352, 0.6445], ["O", 0.1892, 0.7722, 0.699], ["N", 0.999, 0.1767, 0.8517], ["O", 0.6579, 0.1783, 0.7945], ["N", 0.3354, 0.1462, 0.6474], ["N", 0.6977, 0.0563, 0.8613], ["N", 0.1573, 0.326, 0.9591], ["O", 0.4437, 0.0679, 0.8668], ["O", 0.16, 0.798, 0.754], ["O", 0.6878, 0.8768, 0.6417], ["O", 0.4813, 0.4737, 0.6401], ["Nb", 0.3356, 0.3602, 0.9379], ["O", 0.8259, 0.6931, 0.8016], ["Nb", 0.9443, 0.0135, 0.7238], ["O", 0.247, 0.5384, 0.6902], ["O", 0.3662, 0.8346, 0.8476], ["Nb", 0.0211, 0.0371, 0.8758], ["Nb", 0.1909, 0.65, 0.6644], ["O", 0.3221, 0.0564, 0.7532], ["Ti", 0.8087, 0.833, 0.9406], ["N", 0.049, 0.5107, 0.722], ["Nb", 0.1936, 0.3592, 0.8501], ["Nb", 0.2695, 0.9498, 0.8392], ["Ti", 0.3319, 0.47, 0.6619], ["Nb", 0.5182, 0.4308, 0.7229], ["O", 0.8551, 0.1575, 0.9601], ["N", 0.3334, 0.6549, 0.6427], ["N", 0.5368, 0.0337, 0.7495], ["Ti", 0.5035, 0.3279, 0.6633], ["O", 0.7228, 0.7257, 0.9064], ["O", 0.3907, 0.7865, 0.8996], ["N", 0.9213, 0.2284, 0.7873], ["O", 0.1122, 0.8711, 0.8089], ["O", 0.4671, 0.4756, 0.9631], ["O", 0.8446, 0.7005, 0.9604], ["Nb", 0.9499, 0.4012, 0.7546], ["Nb", 0.8014, 0.0304, 0.666], ["O", 0.0033, 0.8389, 0.9126], ["O", 0.0327, 0.5373, 0.6432], ["Nb", 0.6098, 0.1505, 0.7123], ["O", 0.5632, 0.3327, 0.7596], ["N", 0.3663, 0.7365, 0.7396], ["Ti", 0.4834, 0.8273, 0.9407], ["N", 0.4684, 0.3106, 0.9183], ["O", 0.3702, 0.4547, 0.7376], ["N", 0.0145, 0.5142, 0.9592], ["O", 0.2361, 0.3716, 0.8122], ["O", 0.6536, 0.4185, 0.8115], ["Nb", 0.7821, 0.6998, 0.681], ["O", 0.8346, 0.3241, 0.8392], ["Nb", 0.8282, 0.1535, 0.8282], ["O", 0.7294, 0.2641, 0.908], ["O", 0.161, 0.1528, 0.9131], ["N", 0.1907, 0.5199, 0.8609], ["Nb", 0.7844, 0.1281, 0.8986]]}, "definitions": "The barrier for holes is the channel's valence edge less the insulator's, and that for electrons is the insulator's conduction edge less the channel's. By our own rule, the glass's valence edge passes over one filled level for every 20 anions, which in oxides usually puts it 0.2 to 0.7 eV under the highest, and with nitrogen can put it further. Its conduction edge passes over up to as many empty levels that are spread over fewer than ten atoms.", "run_times": ["r²SCAN and HSE06 on the channel's crystal (4 atoms): 11 s on 16 vCPUs (Intel Xeon).", "melt, quench and vibrations of the glass with PET-MAD, 6 runs (106 atoms): 2,206 to 2,935 s each on 4 vCPUs (AMD EPYC).", "r²SCAN relaxation of the glass in the DFT code, with no result: 943 s on 16 vCPUs (Intel Xeon).", "r²SCAN relaxation of the glass in the DFT code, 5 runs (106 atoms): 494 to 1,170 s each on 16 vCPUs (Intel Xeon).", "levels of the glass in the DFT code, once with HSE06 and twice with dielectric-dependent PBE0, 5 runs (106 atoms): 465 to 590 s each on 16 vCPUs (Intel Xeon).", "melt and quench of the insulator on the channel with PET-MAD, 10 runs (288 atoms): 866 to 2,618 s each on 16 vCPUs (AMD EPYC, Intel Xeon).", "r²SCAN relaxation of the stack in the DFT code, 10 runs (378 atoms): 513 to 1,168 s each on 16 vCPUs (Intel Xeon)."]}